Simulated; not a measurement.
{"formula": "BaUMoO6", "space_group": "C2/c", "property": "refractive index and optical absorption", "method": {"name": "r²SCAN+U by independent particles, moved to HSE06's gap, without excitons, local fields, phonons or spin–orbit coupling", "program": "dft", "known_error": "We have no test on magnets, and in our tests on 54 other crystals with direct gaps over 1.2 eV, it missed the refractive index measured below the gap by 3% on average."}, "notes": ["In a magnet one shift for all transitions is crude, and those within an ion's own shell, which colour many such crystals, are missing. With uranium, spin–orbit coupling could lower the edge by anything from almost nothing to about 1.2 eV, and no value from this spectrum is corrected for that. If p, d or f levels of uranium form a band edge, spin–orbit coupling mixes them, which can brighten a weak or forbidden transition, though not one that parity forbids, and can shrink the spread between polarisations. r²SCAN+U misplaces the f levels of uranium, so the transitions from or to them are unreliable.", "Spin–orbit coupling, which is left out, may change the gap and this spectrum.", "The onsets share the error of HSE06's gap. In our one test on a magnet of a 4d or 5d metal HSE06's gap was about 2 eV wider than the measured one, and in 44 magnetic insulators of 3d metals it missed by 0.7 eV on average.", "The remaining notes are on the crystal's structure and ground state.", "The gap in r²SCAN+U may be too narrow, but a U on Mo or W can also open a gap in a crystal that is really a metal.", "r²SCAN+U can choose the wrong magnetic order, or give one to a crystal that really has none.", "With a U, an order of the d orbitals can distort a crystal far more than it really does."], "caution": "Some of these results are doubtful; see the notes after them.", "values": {"refractive_index_at_long_wavelengths": 2.11, "electronic_permittivity": 4.44, "refractive_index_at_589_nm": 2.27, "refractive_index_at_589_nm_by_polarisation": {"at 9° from c": 1.99, "along b": 2.33, "nearly perpendicular to the bc plane": 2.46}, "birefringence_at_long_wavelengths": 0.275, "birefringence_at_589_nm": 0.468, "abbe_number": null, "onset_of_direct_absorption_at_1_per_μm_eV": 2.01, "onset_above_band_gap_eV": 0.21, "onset_of_direct_absorption_at_10_per_μm_eV": 2.65, "direct_absorption_at_589_nm_per_μm": 1.6, "efficiency_of_an_ideal_solar_cell_0.5_μm_thick_by_direct_absorption_percent": 18.4}, "structure": {"cell": {"a": 5.68, "b": 9.456, "c": 11.308, "beta": 91.5}, "sites": [["Ba", "4a", 0, 0, 0], ["U", "4e", 0, 0.3335, 0.25], ["Mo", "4e", 0, 0.6769, 0.25], ["O", "8f", 0.1267, 0.4973, 0.8455], ["O", "8f", 0.1828, 0.1937, 0.8511], ["O", "8f", 0.1899, 0.1879, 0.347]], "relaxed_in": "r²SCAN+U (U = 1 eV on uranium and 2.7 eV on Mo)", "starting_structure": "a calculated one from the Alexandria database"}, "ground_state": {"method": "r²SCAN+U", "program": "dft", "energy_above_hull_meV_per_atom": 126, "magnetic_order": "antiferromagnetic"}, "notes_on_the_results": {"notes": ["Every transition is moved up by 0.68 eV, which makes the least direct gap 1.85 eV, as in HSE06. The band gap in HSE06 is 1.80 eV, and without phonons nothing is absorbed between the two.", "The transition across r²SCAN+U's least direct gap is forbidden or nearly so: its Kane energy 2|p|²/m is under 0.01 eV. No transition at that point up to 3.0 eV higher has a mean Kane energy of 1 eV.", "Some polarisation reaches 1 per μm at 1.95 eV, and at 2.59 eV all of them do, a spread of 0.64 eV. The first polarisation lies at 14° from a and the last at 4° from c, 75° apart. In between, the strongest absorption falls back to 1.2 per μm, at 2.27 eV.", "Up to 9 eV, the mean ε₂, smoothed by 0.1 eV, has peaks of 1.4 at 2.7 eV, 2.2 at 3.4 eV, 2.9 at 5.2 eV and 3.4 at 6.2 eV.", "Light of 589 nm lies above the direct gap, so the index there is the real part of a complex one, which we haven't tested and which can change fast with the wavelength. The mean index rises by 0.1565 from 656 to 486 nm, for an Abbe number of 8.1, which doesn't count, since the crystal absorbs at or near those wavelengths.", "Sunlight (AM1.5G) offers 19.8 mA/cm² above the band gap of 1.80 eV, of which a film 500 nm thick on a mirror, with no reflection at its front, absorbs 13.4 by direct transitions. With only the radiative loss of a perfect absorber with that gap, a film's efficiency would be 18.4%.", "HSE06 can hold up moments and open a false gap in a compound of a 4d or 5d metal that is really a metal, as many ruthenates and molybdates are.", "The remaining notes are on the crystal's structure and ground state.", "The crystal's relaxation began in space group P-31c with 18 atoms in the primitive cell, and didn't keep that symmetry.", "The ground state's band edges weren't searched for again with spin–orbit coupling, so its gap with that may be too wide."]}, "run_times": {"this_property": ["HSE06 single point with band energies (36 atoms, 12 k-points, bands at 6 k-points, spin-polarised): 12 min on 32 vCPUs (Intel Xeon).", "r²SCAN+U single point with independent-particle optics, 2 runs (36 atoms, 64 k-points, spin-polarised): 3.6 min (1 k-point for the optics, 136 empty bands) and 2.1 h (210 empty bands, k·p interpolation between the k-points) on 16 vCPUs (Intel Xeon).", "Together these used 42 vCPU-hours."]}}